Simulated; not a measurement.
{"material": "amorphous SiO₂/largely crystalline HfO₂ with an oxide layer of 75% Dy and 25% Na", "family": "dipole layers between amorphous silica and largely crystalline hafnia", "design": {"dopant": "Na", "codopant": "Dy", "share": 75}, "added_cations_1e14_per_cm2": {"Dy": 5.44, "Na": 1.81}, "method": "Learned potentials made this structure. NEP89 quenched the two films, and PET-MAD relaxed them, and then, with every mass set to 25 u, melted the middle of the stack at 5000 K, held it at 3200 K for 4.5 ps, cooled it to 1400 K in 9 ps and then to 100 K, and relaxed it. r²SCAN in our DFT code at 500 eV (PAW, Γ point, dipole correction) then relaxed it for up to 12 steps, towards 0.12 eV/Å. Atoms tagged 0 stayed where the potentials put them, and those tagged 2 moved as one body. The undoped stacks' and crystalline oxides' values were calculated beforehand in our DFT code, with the same PAW files. A threshold shift is the vacuum step of a blank, which is the same stack with a layer of HfO₂, less this stack's. The learned potential is poor for open 4f shells, so it melted Y in place of Dy, and only the DFT relaxation tells the two apart. There Dy is trivalent, with its 4f electrons held in the core, so their levels are left out of the gap.", "check_against_measurements": "This method missed its check: for six elements, differences between mean shifts were 0.32 V off, where 0.25 was allowed and predicting no change gives 0.44. That supports a large change's direction, and not its size. The other quantities are unchecked. Measured with Dy alone, in other stacks: about −0.25 V from a 1 nm cap, of which an unknown share reached the interface (Van Elshocht et al., Journal of Vacuum Science and Technology B 27, 209, 2009). No measured shift was compared for Na.", "limits": "There is no silicon channel, gate metal or fixed charge, and the layer was put at the interface by hand. The potentials have no explicit long-range electrostatics. PET-MAD's energies favour large dipoles more than r²SCAN's do, so it probably exaggerates differences between layers. The slab's free faces can set its gap. The melt's height is fixed by an assumed volume for each oxide, which the added thickness mostly repeats.", "note": "This is one small glass. Its step scatters from glass to glass by 0.6 to 1.2 V, depending on the layer, so only the mean of many is a prediction. A state's shares are as our DFT code divides it among the atoms, and another division would give other shares.", "caution": "Some of these results are doubtful; see the notes after them.", "zero_of_the_shifts": "The blank only adds HfO₂ to HfO₂, which should shift nothing, yet its vacuum step lies 0.26 ± 0.05 V from that of the stack with no layer, for an unknown cause. So the zero of these shifts is unsure by about that much, and those from the blank were mostly more negative than the measured ones.", "threshold_shift_of_all_cells_V": {"mean": -0.84, "standard_error": 0.089, "cells": 127, "mean_from_the_stack_with_no_layer": -0.579}, "r2SCAN": {"vacuum_step_hafnia_less_silica_eV": -0.903, "slab_gap_eV": 4.198, "highest_filled_state_shares": {"O": 0.94, "Si": 0.01, "Hf": 0.03, "Na": 0.0, "Dy": 0.01}, "lowest_empty_state_shares": {"O": 0.39, "Si": 0.0, "Hf": 0.61, "Na": 0.0, "Dy": 0.0}, "threshold_shift_V": -0.363, "largest_force_left_eV_per_angstrom": 0.153, "dopants": {"Dy": {"effective_coordination_number": 5.45, "oxygen_bond_angstrom": 2.269, "share_of_its_oxygens_on_Si": 0.48, "share_of_its_oxygens_on_Hf": 0.62}, "Na": {"effective_coordination_number": 4.85, "oxygen_bond_angstrom": 2.394, "share_of_its_oxygens_on_Si": 1.0, "share_of_its_oxygens_on_Hf": 0.3}}, "Si_O_Si_bridges": 41, "oxygens_on_one_Si": 14, "O_O_bonds": 0}, "structure_from_the_learned_potentials": {"cell_angstrom": [10.5, 10.5, 29.0], "elements": "O O Si O O O O O O Si Si O Si Si Si O O O Si O O O Si O O O Si Si O O Si O O O Si O Si O O Si O O O O O Si O Si O Si Si O O Si Si Si O O O O O Si O O O O Si Si O O O O Hf O O Hf Hf O O Hf O O O Hf O O O O O O O O O Hf O O O Hf Hf O O Hf O Hf O O Hf O Hf O Hf O O O Hf O Hf Hf O O O O O Hf Hf O Hf Hf Hf Hf O O O O O O Hf O O O O Hf O O Na O O Dy Dy Dy O Dy O Dy Dy O O O Na O O O", "tags": "011110111000001011111011111000010110111000100010011000110110111011010101211221211111222112112222112221111222212121111222221121121111112211222222111111111111111111", "positions_angstrom": [[4.499, 5.243, 8.173], [1.958, 2.251, 9.776], [5.181, 4.414, 12.641], [5.492, 4.342, 16.117], [7.538, 9.671, 10.967], [5.368, 9.921, 8.002], [6.51, 4.932, 13.396], [8.229, 7.053, 11.122], [7.932, 4.482, 10.817], [0.792, 3.009, 8.823], [7.914, 2.068, 6.549], [8.447, 5.785, 8.682], [2.76, 0.124, 5.808], [0.438, 2.083, 6.038], [7.703, 5.916, 10.097], [2.792, 8.955, 5.395], [9.811, 3.613, 12.362], [3.814, 8.103, 12.771], [9.006, 3.246, 11.026], [10.279, 6.499, 14.16], [1.325, 0.031, 11.152], [0.823, 3.657, 5.654], [0.366, 9.923, 12.288], [6.05, 1.066, 10.002], [7.63, 6.826, 15.34], [8.3, 1.809, 11.0], [2.559, 0.824, 10.493], [3.788, 9.513, 8.196], [1.086, 4.467, 8.104], [6.609, 2.054, 5.544], [2.963, 7.455, 6.226], [6.182, 6.328, 9.795], [4.731, 3.863, 5.918], [6.523, 0.837, 12.68], [4.793, 5.514, 9.799], [4.02, 1.155, 5.39], [1.096, 7.232, 13.628], [4.025, 0.765, 14.291], [1.728, 6.482, 12.306], [8.201, 5.135, 7.225], [9.337, 1.757, 5.796], [6.716, 5.608, 6.656], [8.084, 8.489, 13.35], [8.079, 3.522, 7.253], [2.84, 0.066, 7.428], [6.01, 0.874, 8.418], [5.047, 4.344, 10.968], [5.057, 2.26, 6.076], [9.622, 5.495, 6.455], [8.383, 8.558, 11.759], [7.093, 0.734, 11.213], [3.342, 8.028, 7.703], [1.396, 0.926, 5.348], [5.08, 5.308, 6.643], [3.431, 1.906, 13.266], [10.466, 10.131, 16.18], [7.493, 1.018, 7.739], [3.475, 1.376, 11.708], [1.165, 8.857, 13.323], [1.676, 6.366, 6.243], [9.885, 1.029, 15.778], [7.854, 8.401, 14.98], [10.033, 3.279, 9.762], [4.261, 6.503, 5.845], [9.939, 8.85, 11.508], [9.244, 8.967, 15.844], [0.707, 5.04, 6.592], [3.36, 6.742, 12.118], [0.707, 1.94, 7.62], [3.98, 5.496, 13.051], [5.08, 1.998, 7.689], [4.681, 3.019, 13.323], [9.009, 4.659, 22.113], [5.494, 10.24, 19.975], [4.236, 7.976, 18.852], [3.758, 2.072, 23.218], [7.258, 2.073, 23.22], [1.487, 9.662, 15.889], [5.507, 6.021, 23.593], [0.325, 5.858, 16.147], [1.998, 10.193, 19.894], [1.896, 4.634, 16.176], [7.197, 2.536, 17.871], [0.268, 1.035, 19.487], [0.254, 8.795, 21.837], [9.01, 3.217, 23.642], [3.757, 8.794, 21.834], [6.647, 9.427, 15.414], [1.894, 7.396, 19.674], [3.762, 6.073, 21.635], [5.536, 5.13, 19.858], [3.732, 5.238, 17.935], [7.252, 8.793, 21.835], [9.002, 9.907, 22.12], [7.256, 6.075, 21.635], [9.003, 0.773, 23.592], [6.844, 7.668, 18.322], [0.253, 6.298, 19.519], [5.505, 9.911, 22.123], [7.262, 3.544, 21.826], [2.007, 3.214, 23.636], [2.002, 3.635, 18.227], [2.033, 2.172, 19.696], [3.822, 1.08, 19.465], [8.97, 4.787, 19.93], [0.258, 6.075, 21.633], [5.51, 4.661, 22.111], [5.506, 0.776, 23.599], [0.254, 7.318, 23.223], [8.985, 10.178, 19.992], [3.756, 7.319, 23.223], [1.98, 2.507, 13.607], [9.002, 8.463, 23.647], [4.272, 8.025, 16.202], [9.032, 3.547, 18.198], [2.004, 4.857, 19.937], [7.387, 6.15, 19.489], [0.256, 2.071, 23.217], [2.005, 6.019, 23.589], [3.76, 3.543, 21.825], [2.006, 0.772, 23.59], [0.254, 0.824, 21.634], [3.908, 10.391, 17.787], [7.174, 1.054, 19.487], [7.252, 7.318, 23.224], [9.002, 2.143, 19.653], [7.317, 4.705, 15.387], [2.005, 9.906, 22.118], [5.46, 9.037, 17.646], [3.62, 6.318, 19.609], [9.052, 7.322, 19.743], [7.428, 5.004, 17.812], [7.705, 2.833, 14.752], [7.107, 10.303, 17.912], [3.763, 0.824, 21.636], [2.005, 8.462, 23.646], [5.513, 3.734, 18.187], [0.091, 10.145, 17.873], [7.253, 0.824, 21.636], [0.258, 3.544, 21.823], [5.503, 8.466, 23.652], [2.009, 4.658, 22.111], [9.006, 6.021, 23.591], [5.508, 3.219, 23.638], [1.554, 4.038, 11.891], [2.069, 7.034, 14.93], [3.384, 10.135, 9.695], [6.338, 1.166, 14.678], [10.188, 2.389, 14.213], [3.256, 9.19, 14.609], [3.638, 6.417, 10.526], [2.162, 8.93, 18.087], [0.306, 7.347, 17.562], [3.783, 5.794, 15.782], [8.767, 8.85, 18.257], [9.351, 4.458, 15.945], [5.501, 2.305, 19.72], [0.321, 2.458, 17.92], [8.686, 5.638, 12.865], [3.787, 2.65, 17.905], [0.202, 4.913, 18.072], [10.124, 0.545, 13.101]]}, "structure_after_r2SCAN": {"cell_angstrom": [10.5, 10.5, 29.0], "elements": "O O Si O O O O O O Si Si O Si Si Si O O O Si O O O Si O O O Si Si O O Si O O O Si O Si O O Si O O O O O Si O Si O Si Si O O Si Si Si O O O O O Si O O O O Si Si O O O O Hf O O Hf Hf O O Hf O O O Hf O O O O O O O O O Hf O O O Hf Hf O O Hf O Hf O O Hf O Hf O Hf O O O Hf O Hf Hf O O O O O Hf Hf O Hf Hf Hf Hf O O O O O O Hf O O O O Hf O O Na O O Dy Dy Dy O Dy O Dy Dy O O O Na O O O", "tags": "011110111000001011111011111000010110111000100010011000110110111011010101211221211111222112112222112221111222212121111222221121121111112211222222111111111111111111", "positions_angstrom": [[4.499, 5.243, 8.173], [2.007, 2.305, 9.755], [4.922, 4.354, 12.428], [5.077, 4.337, 15.701], [7.327, 9.639, 10.737], [5.368, 9.921, 8.002], [6.248, 4.941, 13.097], [8.202, 7.0, 11.04], [7.875, 4.391, 10.748], [0.792, 3.009, 8.823], [7.914, 2.068, 6.549], [8.447, 5.785, 8.682], [2.76, 0.124, 5.808], [0.438, 2.083, 6.038], [7.661, 5.845, 10.066], [2.792, 8.955, 5.395], [9.737, 3.551, 12.334], [3.718, 8.031, 12.696], [8.955, 3.158, 10.988], [9.977, 6.702, 13.684], [1.043, 0.048, 10.683], [0.823, 3.657, 5.654], [0.236, 10.032, 11.979], [5.952, 1.149, 9.992], [7.44, 6.652, 14.956], [8.24, 1.727, 10.957], [2.447, 0.789, 10.405], [3.788, 9.513, 8.196], [1.086, 4.467, 8.104], [6.609, 2.054, 5.544], [2.963, 7.455, 6.226], [6.148, 6.284, 9.808], [4.731, 3.863, 5.918], [6.48, 0.721, 12.667], [4.733, 5.535, 9.74], [4.02, 1.155, 5.39], [0.86, 7.35, 13.23], [4.018, 0.771, 14.32], [1.562, 6.533, 11.992], [8.201, 5.135, 7.225], [9.337, 1.757, 5.796], [6.716, 5.608, 6.656], [7.706, 8.524, 13.088], [8.079, 3.522, 7.253], [2.84, 0.066, 7.428], [6.01, 0.874, 8.418], [4.836, 4.282, 10.785], [5.057, 2.26, 6.076], [9.622, 5.495, 6.455], [8.178, 8.547, 11.558], [6.983, 0.695, 11.176], [3.342, 8.028, 7.703], [1.396, 0.926, 5.348], [5.08, 5.308, 6.643], [3.306, 1.831, 13.298], [9.968, 10.074, 15.705], [7.493, 1.018, 7.739], [3.153, 1.086, 11.83], [1.129, 8.939, 12.89], [1.676, 6.366, 6.243], [9.054, 0.82, 15.301], [7.505, 8.224, 14.658], [10.014, 3.218, 9.748], [4.261, 6.503, 5.845], [9.705, 8.955, 11.37], [8.89, 8.794, 15.463], [0.707, 5.04, 6.592], [3.203, 6.754, 11.939], [0.707, 1.94, 7.62], [3.683, 5.413, 12.839], [5.08, 1.998, 7.689], [4.455, 2.973, 13.062], [8.584, 4.564, 21.578], [5.1, 10.146, 19.394], [3.825, 7.928, 18.465], [3.333, 1.977, 22.684], [6.833, 1.978, 22.686], [1.025, 9.788, 15.392], [5.082, 5.926, 23.059], [-0.058, 5.924, 15.637], [1.577, 10.132, 19.366], [1.477, 4.651, 15.66], [6.76, 2.495, 17.348], [-0.14, 0.967, 18.948], [-0.171, 8.7, 21.302], [8.585, 3.121, 23.108], [3.332, 8.699, 21.299], [6.248, 9.086, 15.212], [1.485, 7.33, 19.183], [3.336, 5.978, 21.1], [5.126, 5.05, 19.322], [3.282, 5.152, 17.443], [6.827, 8.698, 21.301], [8.577, 9.812, 21.586], [6.83, 5.979, 21.1], [8.578, 0.678, 23.058], [6.43, 7.612, 17.889], [-0.155, 6.236, 19.011], [5.08, 9.816, 21.588], [6.837, 3.449, 21.292], [1.582, 3.119, 23.102], [1.581, 3.61, 17.662], [1.567, 2.126, 19.126], [3.367, 1.018, 18.93], [8.565, 4.694, 19.416], [-0.167, 5.98, 21.099], [5.085, 4.566, 21.577], [5.081, 0.681, 23.065], [-0.171, 7.223, 22.688], [8.545, 10.125, 19.478], [3.331, 7.224, 22.688], [1.884, 2.459, 13.712], [8.576, 8.367, 23.113], [3.779, 7.979, 15.912], [8.654, 3.49, 17.667], [1.571, 4.78, 19.412], [6.99, 6.061, 18.982], [-0.169, 1.976, 22.682], [1.58, 5.924, 23.055], [3.335, 3.448, 21.29], [1.581, 0.677, 23.055], [-0.172, 0.729, 21.099], [3.456, 10.34, 17.285], [6.758, 1.021, 18.967], [6.827, 7.223, 22.69], [8.622, 2.084, 19.086], [6.958, 4.626, 15.049], [1.58, 9.811, 21.583], [5.059, 8.996, 17.274], [3.192, 6.249, 19.105], [8.632, 7.24, 19.261], [7.118, 4.956, 17.279], [7.417, 2.815, 14.486], [6.716, 10.327, 17.36], [3.338, 0.729, 21.101], [1.58, 8.367, 23.111], [5.04, 3.666, 17.68], [-0.35, 10.106, 17.383], [6.828, 0.729, 21.102], [-0.167, 3.449, 21.288], [5.078, 8.37, 23.117], [1.584, 4.563, 21.577], [8.581, 5.926, 23.057], [5.083, 3.123, 23.103], [1.499, 3.993, 11.934], [1.695, 7.102, 14.612], [3.374, 10.118, 9.689], [6.473, 0.938, 14.748], [10.095, 2.424, 14.198], [3.004, 9.291, 14.336], [3.609, 6.51, 10.383], [1.756, 8.844, 17.574], [-0.096, 7.328, 17.127], [3.399, 5.796, 15.317], [8.352, 8.776, 17.795], [9.1, 4.437, 15.363], [5.061, 2.224, 19.211], [-0.082, 2.39, 17.236], [8.488, 5.491, 12.757], [3.351, 2.579, 17.395], [-0.216, 4.866, 17.552], [10.196, 0.671, 12.906]]}, "notes_on_the_results": {"known_limit": "Where our DFT code holds a lanthanide's 4f shell in the core, it uses pslibrary's PAW files with an added f projector. That projector was set by agreement with VASP, so a repeat in VASP isn't wholly independent. "}, "run_times": ["melt and quench of 2 cells with the learned potential PET-MAD, 64 runs (162 atoms): 2,286 to 7,151 s each on 4 vCPUs (AMD EPYC, Intel Xeon).", "r²SCAN relaxation in our DFT code, 127 runs (162 atoms): 120 to 1,140 s each on 16 vCPUs (AMD EPYC, Intel Xeon).", "HSE06 single point in our DFT code, 4 runs (162 atoms): 818 to 1,476 s each on 16 vCPUs (Intel Xeon)."]}